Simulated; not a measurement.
{"formula": "YZrAl2", "space_group": "Pmmm", "property": "optical response and colour of a metal", "method": {"name": "r²SCAN", "program": "dft", "known_error": "In our tests on 21 metals, its reflectance near 633 nm missed the measured one by 4 percentage points in the median, but by 19 to 28 in copper, TiN and AuAl₂, and in an earlier test by 38 in VN."}, "notes": ["The spectrum is that of independent particles, without local fields or spin–orbit coupling. The free electrons' damping isn't calculated, but taken as 0.1 eV. The transitions between bands are smeared by 0.1 eV, and their lifetimes, which would smooth peaks and dips, are left out.", "A reflectance is a flat surface's at normal incidence, and the colour is that of its mirror reflection in daylight. They and ε are means over polarisations. The film is free-standing and has that mean ε, and the sunlight is AM1.5G. The sphere is far smaller than the wavelength, and a value for a range is a mean over photon energy.", "These are the figures of the magnetic order that is given, and can change much with that order. The plasma energy and colour can be far off if the moments are false.", "The lowest plasmon is taken as the first energy at which ε₁ rises through zero with an ε₂ under 2, or under 5 if that zero is sharp. The strongest peak of energy loss can lie far higher. Over 8 eV ε₁ often grazes zero, so the plasmon can be many eV wide, and another zero could have counted. Its energy hasn't been tested against measurement."], "caution": "The crystal's structure or ground state is in some doubt; see the notes after the results.", "values": {"unscreened_plasma_energy_of_free_electrons_eV": 3.46, "least_unscreened_plasma_energy_over_polarisations_eV": 3.19, "polarisation_of_plasmon_and_onset": "along a", "lowest_plasmon_eV": 14.84, "interband_onset_eV": null, "reflectance_percent": {"450 nm": 50, "550 nm": 50, "633 nm": 53, "650 nm": 53}, "permittivity_at_633_nm": {"ε1": 1.1, "ε2": 20}, "interband_ε2": {"0.5 eV": 63, "0.75 eV": 42, "1 eV": 25, "1.25 eV": 21, "1.5 eV": 22, "2 eV": 19, "3 eV": 15, "5 eV": 7.9}, "colour_CIELAB": {"L*": 77, "a*": 1, "b*": 1, "C*": 2}, "sunlight_absorbed_by_an_opaque_piece_percent": 44, "daylight_through_a_10_nm_film_percent": 25, "width_of_hyperbolic_range_eV": 0.0, "absorption_of_a_small_sphere_in_water_um2_per_um3": {"400 to 700 nm": 15, "700 to 1350 nm": 6.0}, "mean_interband_ε2_from_800_to_2500_nm": 31}, "structure": {"cell": {"a": 3.157, "b": 4.129, "c": 6.515}, "sites": [["Y", "1a", 0, 0, 0], ["Zr", "1c", 0, 0, 0.5], ["Al", "2t", 0.5, 0.5, 0.2803]], "relaxed_in": "r²SCAN", "starting_structure": "a calculated one from the Alexandria database"}, "ground_state": {"method": "r²SCAN", "program": "dft", "energy_above_hull_meV_per_atom": 93, "magnetic_order": "antiferromagnetic", "kind_of_order_is_decided_in_this_method": false}, "notes_on_the_results": {"notes": ["The free electrons' plasma energy is 3.46 eV (3.9 along a, 3.2 along b and 3.3 along c). The plasmon is given for light polarised along a, where the crystal conducts best. That polarisation's ε₁ first rises through zero at 1.49 eV, but with an ε₂ of 18 that is too damped to count as a plasmon. The lowest zero that is sharp, or has little loss, is the plasmon at 14.84 eV.", "For light polarised along a, the ε₂ of the transitions between bands is already over 1 at 0.3 eV, the lowest energy that is looked at, so no onset is given. A clear window, in which it stays under 1 just above the plasmon, is looked for only where the plasmon lies under 5 eV.", "At 633 nm, by axis, ε is 2.3 + 18i along a, −0.32 + 22i along b and 1.3 + 20i along c. Depending on the polarisation, it reflects 50% along a, 55% along b and 52% along c, a contrast of 5 points.", "The absorption of a small sphere of it in water has no strong, clear peak between 0.5 and 5 eV, but rises to 64 μm² per μm³ by 5 eV. The sphere's plasmon needs ε₁ near −3.5 and a small ε₂.", "From 1.93 eV to 3.21 eV, ε₁ is negative for one polarisation and positive for another, and that is the widest of several such stretches. But to count as hyperbolic it has to be larger in size than ε₂ in both, and no such range is 0.05 eV wide. Within that stretch it comes nearest at 2.52 eV, where ε is 1.8 + 17i along a, −2.1 + 16i along b and 2.2 + 16i along c.", "The remaining notes are on the crystal's structure and ground state.", "The magnetic order is undecided, since the lowest states are too close to rank with confidence. DFT often gives a metal weak moments that the real one lacks, so this one's may not be real."]}, "run_times": {"this_property": ["r²SCAN single point with independent-particle optics (8 atoms, 1,260 k-points, 630-point k-mesh for the optics, 100 bands, k·p interpolation between the k-points, spin-polarised): 54 s on 16 vCPUs (AMD EPYC)."]}}